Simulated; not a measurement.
{"formula": "C7H5CuN3O2", "space_group": "Pnma", "property": "lattice thermal conductivity", "of": {"temperature_K": 300}, "method": {"name": "the phonons' Boltzmann equation with three-phonon, four-phonon and isotope scattering but none by spins, and wave-like tunnelling between branches, on forces from r²SCAN+rVV10", "program": "The DFT code, phono3py 4.13 and FourPhonon 1.3, with our own scripts for the force constants", "known_error": "In our tests near 300 K, some in PBEsol, crystals that were too anharmonic for this method or had imaginary modes came out at 0.3 to 4 times the measured value."}, "notes": ["The forces are those of the ferromagnetic state that was calculated, at 0 K. Heat that the spins carry is left out, and so is their scattering of phonons. That scattering would lower the lattice's part, above all where the spins are disordered. In our test at 300 K, MnF₂, MnO and MnTe, and NiO and Fe₂O₃ with a U, came out at 0.7 to 1.4 times their measured conductivities, but Cr₂O₃ at 3.4 times.", "Wavevectors q are in the reciprocal axes of the conventional cell.", "The remaining notes are on the crystal's structure and ground state.", "r²SCAN makes azides too stable beside N₂. So an azide can seem stable though the real one would release energy by giving off N₂.", "Without a U, the gap in r²SCAN+rVV10 of a compound with moments on an open d shell can be several times too narrow.", "r²SCAN+rVV10 can choose the wrong magnetic order, or give one to a crystal that really has none."], "caution": "Some of these results are doubtful; see the notes after them.", "values": {"conductivity_W_per_m_K": null}, "structure": {"cell": {"a": 6.586, "b": 7.018, "c": 16.054}, "sites": [["Cu", "4a", 0, 0, 0], ["C", "4c", 0.0288, 0.25, 0.3944], ["C", "4c", 0.3249, 0.25, 0.0651], ["C", "4c", 0.4022, 0.25, 0.3129], ["C", "8d", 0.1222, 0.0779, 0.3736], ["C", "8d", 0.1917, 0.5781, 0.8328], ["O", "8d", 0.2471, 0.0889, 0.0505], ["N", "4c", 0.2544, 0.25, 0.6759], ["N", "4c", 0.3447, 0.25, 0.6152], ["N", "4c", 0.4465, 0.25, 0.5523], ["H", "4c", 0.5474, 0.25, 0.2813], ["H", "8d", 0.0467, 0.5547, 0.3884], ["H", "8d", 0.1229, 0.055, 0.8137]], "relaxed_in": "r²SCAN+rVV10", "starting_structure": "a measured one from the Crystallography Open Database"}, "ground_state": {"method": "r²SCAN+rVV10", "program": "dft", "energy_above_hull_meV_per_atom": 318, "magnetic_order": "ferromagnetic", "kind_of_order_is_decided_in_this_method": false}, "notes_on_the_results": {"notes": ["The conductivity isn't settled, since the calculation gives its phonons a mean width of 19.3% of their frequencies, counting none as over 100%, which is too wide for the method, whose limit is 8%. That width may be the method's error, since the crystal has stiff bonds, with phonons up to 3206 cm⁻¹, and where such bonds swing, as in a molecular ion, this method can overstate four-phonon scattering. Without four-phonon scattering, whose calculated rates are unsure once they are so high, the mean width would be 3.4%. The fitted force constants give no imaginary phonon.", "Much of the heat would pass by tunnelling between modes, which this method overestimates in a crystal of weakly bound layers, chains or molecules. The solution itself came to 1.15 W/(m K), as a mean over directions. That and the figures below may be far off, and count as no values. In our tests, crystals that were too anharmonic mostly came out at 0.4 to 0.9 times their measured conductivities, but CuI at 4 times. The force constants were fitted to the forces in 36 randomly displaced supercells, with Born charges found by perturbation theory with PBEsol+U, on the crystal as relaxed in that, with a U of 7 eV on Cu.", "By direction, the solution came to 1.04 W/(m K) along a, 1.71 along b and 0.70 along c. The lowest isn't settled, since much of it is tunnelling between modes, which this method overestimates across weakly bound layers or chains. The middle principal value, 1.04, may be too high, since 84% of it is tunnelling between modes, which this method overestimates across weakly bound chains or molecules.", "The heat capacity is 1.77 MJ/(m³ K). In displacements as large as classical thermal motion's, the cubic forces are 14% of the harmonic ones. The strongest bonds set that figure, which says little of a loosely held atom. Over all the modes, most of which carry little heat, the phonons' widths are on average 19.3% of their frequencies, and would be 3.4% without four-phonon scattering. Four-phonon collisions make 35% of the scattering of those that carry the heat.", "Half of the heat is carried by phonons below 35 cm⁻¹, and nine tenths below 300, in a spectrum that reaches 3206 and whose widest gap runs from 2158 to 3183. Half is carried by free paths of over 3.9 nm, in modes that hold 0.94% of the heat capacity. Half is carried by phonons that are faster than 1.8 km/s, and half by those that live longer than 2.3 ps. These medians follow whichever modes still carry the heat, so more scattering can raise them.", "By frequency, in steps of 50 cm⁻¹ from zero, the shares of the heat are 60, 9, 6, 2, 3, 12 and 4%, with 5% above 350. By branch, counted from the lowest at each wavevector, the first 6 carry 13, 17, 18, 6, 6 and 3%, and the other 210 together 38%.", "These are the 8 modes with the largest shares of the heat on this mesh of 45 wavevectors, each with its number of equivalent wavevectors, its frequency, speed and lifetime, and their joint share: branch 3 at q = (0, 0, 1/3), ×2, 20 cm⁻¹, 2.7 km/s, 12 ps, 9.2%; branch 2 at q = (0, 0, 1/3), ×2, 15 cm⁻¹, 2.0 km/s, 20 ps, 8.9%; branch 1 at q = (1/5, 0, 1/3), ×4, 15 cm⁻¹, 1.8 km/s, 7.1 ps, 6.6%; branch 1 at q = (0, 0, 1/3), ×2, 14 cm⁻¹, 1.9 km/s, 9.9 ps, 3.8%; branch 2 at q = (1/5, 0, 0), ×2, 20 cm⁻¹, 1.7 km/s, 7.0 ps, 3.6%; branch 3 at q = (1/5, 0, 1/3), ×4, 24 cm⁻¹, 2.0 km/s, 3.5 ps, 3.4%; branch 2 at q = (1/5, 0, 1/3), ×4, 23 cm⁻¹, 1.5 km/s, 4.7 ps, 3.3%; branch 5 at q = (0, 0, 1/3), ×2, 27 cm⁻¹, 1.2 km/s, 12 ps, 2.2%. The modes nearest Γ also stand for the longer waves that the mesh misses, so their shares, and those of the lowest frequencies, depend on the mesh. The four-phonon rates are sampled at random, so the lifetime and share of a mode that is scattered mostly that way can be far off.", "It would be 22% higher without four-phonon scattering, 1% higher with one isotope of each element, and the same by relaxation times. Tunnelling between modes gives 80% of it, or 0.92 W/(m K), which is left out of the shares of the heat above. In grains of 100 nm, whose walls scatter every phonon, it is 1.13 W/(m K), or 98% as much. That includes 0.93 W/(m K) of tunnelling, which was calculated again with the walls' scattering added to the modes' widths. Of the heat in those grains, tunnelling aside, half is carried below 38 cm⁻¹ and nine tenths below 300, and the lowest three branches carry 44%. Tunnelling isn't calculated again for the mean values without four-phonon scattering and with one isotope of each element, but is held at 0.92 W/(m K).", "By the fitted force constants, the lowest optical mode at Γ is 30 cm⁻¹, moving the atoms mostly along b, with 39% of its kinetic energy on Cu, 20% on O, 20% on C and 19% on N; and the lowest mode of the waves that double the cell, at q = (0, 0, 1/2), is 20 cm⁻¹, moving the atoms mostly along b, with 32% of its kinetic energy on C, 31% on Cu, 19% on N and 16% on O. Under 40 cm⁻¹ the fit can be off by tens of cm⁻¹, and can hide a weak instability. A mode can be low because its atoms are heavy, so these shares needn't show which atom is held most loosely.", "At 300 K its phonons are strongly damped. Heat then also shifts their frequencies, which is left out, and can change the value by a third or more. The widths and the four-phonon share may be too high, and the conductivity too low, since the crystal has stiff bonds, with phonons up to 3206 cm⁻¹, and where such bonds swing, as in a molecular ion, this method can overstate four-phonon scattering. Hydrogen's zero-point motion is large, and its effect on the force constants is left out. In our test, r²SCAN gave LiH 1.5 times its measured conductivity, and NaH 3 times a pressed pellet's.", "In its harmonic spectrum, by frozen waves, a mode at Γ or on the zone's boundary is too soft, beside the calculation's noise, to be sure of its frequency or that it's real.", "The remaining notes are on the crystal's structure and ground state.", "Its volume ends 8% smaller than in the measured structure from which it began. The calculation leaves out thermal and zero-point expansion.", "The magnetic order is undecided, since the lowest states are too close to rank with confidence."]}, "run_times": {"this_property": ["Drawing of randomly displaced supercells: 8 s on 4 vCPUs (AMD EPYC).", "r²SCAN+rVV10 single point, 40 runs (spin-polarised): from 48 s (216 atoms, 3 k-points) to 7.9 min (360 atoms, 2×2×2 k-mesh) on 16 vCPUs (Intel Xeon), summing to 1.7 h.", "PBEsol+U single point, 2 runs (72 atoms, 18 k-points, spin-polarised): 22 to 25 s each on 16 vCPUs (Intel Xeon).", "PBEsol+U search for the lowest filling of the orbitals (72 atoms, 4 k-points, spin-polarised, light settings): 7.6 min on 4 vCPUs (Intel Xeon).", "PBEsol+U relaxation, 3 runs (72 atoms, spin-polarised): from 23 s (12 k-points, 2 steps) to 1.9 min (18 k-points, 14 steps) on 16 vCPUs, summing to 2.7 min.", "PBEsol+U single point with band energies, 2 runs (72 atoms, 60 k-points, spin-polarised): 37 s (bands at 4 k-points) and 63 s (bands at 33 k-points) on 16 vCPUs (Intel Xeon).", "PBEsol+U DFPT permittivity and Born charges with their ground state (72 atoms, 18 k-points, further k-points of its own for the field's response, spin-polarised): 2.2 min on 16 vCPUs (Intel Xeon).", "phono3py and FourPhonon, phonon Boltzmann transport with three-phonon scattering and randomly sampled four-phonon processes, after a fit of force constants to given forces (72 atoms, 45 three-phonon q-points): 16 min on 16 vCPUs (AMD EPYC).", "Together these used 33 vCPU-hours."]}}